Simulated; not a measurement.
{"formula": "HfTi3C4", "space_group": "Pm-3m", "property": "plasma frequency and Fermi velocity", "method": {"name": "r²SCAN", "program": "The DFT code and BoltzTraP2 26.3.1", "known_error": "In our tests on 28 metals, its plasma frequencies missed the measured ones by 13% in the median and were mostly too high, most of all in the magnets Fe and FeSn, at 1.7 and 2.6 times the measured."}, "notes": ["The sums over the Fermi surface are at 300 K, without spin–orbit coupling. The plasma frequency is Drude's, unscreened. All electrons are taken to have one mean free path λ, which isn't calculated. Correlations that make electrons heavier are left out."], "caution": "Some of these results are doubtful; see the notes after them.", "structure": {"cell": {"a": 4.419}, "sites": [["Hf", "1a", 0, 0, 0], ["Ti", "3c", 0, 0.5, 0.5], ["C", "1b", 0.5, 0.5, 0.5], ["C", "3d", 0.5, 0, 0]], "relaxed_in": "r²SCAN", "starting_structure": "a calculated one from the Alexandria database"}, "values": {"plasma_frequency_eV": 3.35, "rms_fermi_velocity_1e5_m_per_s": 6.22, "resistivity_times_mean_free_path_1e-16_ohm_m2": 28.6}, "ground_state": {"method": "r²SCAN", "program": "dft", "energy_above_hull_meV_per_atom": 54, "magnetic_order": "none"}, "notes_on_the_results": {"notes": ["A check of the slopes at some points suggests that the interpolation makes the plasma frequency about 5% too low."]}, "run_times": {"this_property": ["r²SCAN single point with band energies, 9 runs (8 atoms, 500 k-points): from 5 s (bands at 44 k-points) to 13 s (bands at 320 k-points) on 4 vCPUs (AMD EPYC), summing to 91 s.", "r²SCAN single point with band energies, 8 runs (8 atoms, 500 k-points): from 11 s (bands at 570 k-points) to 21 s (bands at 2,364 k-points) on 16 vCPUs (AMD EPYC), summing to 2.0 min.", "BoltzTraP2, band interpolation and Boltzmann transport, 5 runs (8 atoms, 9 bands): from 9 s (231 irreducible k-points) to 34 s (1,360 irreducible k-points) on 4 vCPUs (AMD EPYC), summing to 78 s.", "BoltzTraP2, band interpolation and Boltzmann transport, 2 runs (8 atoms, 9 bands): 2.5 min (3,542 irreducible k-points) and 18 min (9,455 irreducible k-points) on 32 vCPUs (AMD EPYC).", "Together these used 12 vCPU-hours."]}}